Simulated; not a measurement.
{"formula": "Zn2Al", "space_group": "P-3m1", "property": "electric field gradients and quadrupole couplings", "method": {"name": "r²SCAN", "program": "dft", "known_error": "In our tests on 74 crystals, 83 quadrupole couplings of various elements lay typically 10% from the measured ones, and within 25% four times in five, though small ones can be far off."}, "notes": ["The gradients are for atoms at rest. Vzz is the tensor's principal value of largest size. A coupling is the size of eQVzz/h, for the isotope's tabulated quadrupole moment Q (Stone, IAEA, INDC(NDS)-0833, 2021)."], "caution": "Some of these results are doubtful; see the notes after them.", "structure": {"cell": {"a": 2.798, "c": 6.6}, "sites": [["Zn", "2d", "1/3", "2/3", 0.3373], ["Al", "1a", 0, 0, 0]], "relaxed_in": "r²SCAN", "starting_structure": "a calculated one from the Alexandria database"}, "values": {"sites": {"Zn": {"Vzz_1e21_V_per_m2": -1.7, "asymmetry": 0.0, "isotope": "67Zn", "quadrupole_coupling_size_MHz": 5.03, "highest_NQR_line_MHz": 1.51}, "Al": {"Vzz_1e21_V_per_m2": 0.4, "asymmetry": 0.0, "Vzz_axis": "along c", "isotope": "27Al", "quadrupole_coupling_size_MHz": 1.42, "highest_NQR_line_MHz": 0.427}}}, "ground_state": {"method": "r²SCAN", "program": "dft", "energy_above_hull_meV_per_atom": 23, "magnetic_order": "none"}, "notes_on_the_results": {"notes": ["By Löwdin's projections, Al's p orbital along the axis of Vzz holds 1.10 electrons, and the two across it 0.78 each on average. These counts move charge from anions to cations, so they compare only between sites with like neighbours, and to about 0.03 electron. In our tests such counts followed large changes of a gradient, but not always those of about 10%.", "At Zn, a coarser mesh of k-points may change the gradient by up to a quarter, or by 0.04 × 10²¹ V/m² where it is small."]}, "run_times": {"this_property": ["r²SCAN single point with electric field gradients (3 atoms, 24,696 k-points): 11 s on 16 vCPUs (AMD EPYC).", "r²SCAN single point with electric field gradients (3 atoms, 9,000 k-points): 11 s on 4 vCPUs (AMD EPYC).", "r²SCAN single point (3 atoms, 5,819 k-points): 10 s on 4 vCPUs (AMD EPYC).", "Together these used 4.3 vCPU-minutes."]}}